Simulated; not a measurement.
{"formula": "Tl2Ba2CuO6", "space_group": "Cmce", "property": "magnetic ground state among collinear orders", "method": {"name": "r²SCAN+U (U = 3 eV on Cu)", "program": "dft", "known_error": "It can choose the wrong order, or give one to a crystal that really has none, and on three antiferromagnets of divalent Cu in our tests, r²SCAN with a U made the strongest coupling 1.3 to 1.9 times the measured one. Its competing phases and elements may have used any of our builds. Put on one zero, their energies agreed within 0.13 meV per atom in nine of ten, but about one magnetic run in fifty ended in another state."}, "notes": ["The moments are spins alone, and a site's is that within a sphere whose radius is about 0.4 of its atom's shortest bond.", "The values with spin–orbit coupling rest on a further run, with no atom moved and the spins started along c. All the others leave it out.", "In our tests on ten oxides and oxychlorides of divalent Cu, the gap in r²SCAN with a U missed measured ones by 0.4 eV on average, and was from 1.0 too narrow to 0.4 too wide.", "Where Cu is beyond divalent, the gap and the moments can be false: r²SCAN with a U gave both to LaCuO₃, whose films are paramagnetic metals (Wang et al., arXiv:2504.07369, 2025)."], "caution": "Some of these results are doubtful; see the notes after them.", "structure": {"cell": {"a": 5.471, "b": 23.543, "c": 5.518}, "sites": [["Tl", "8f", 0, 0.2021, 0.0134], ["Ba", "8f", 0, 0.0802, 0.5008], ["Cu", "4a", 0, 0, 0], ["O", "8e", 0.25, 0, 0.25], ["O", "8f", 0, 0.1176, 0.0018], ["O", "8f", 0, 0.212, 0.46]], "relaxed_in": "r²SCAN+U (U = 3 eV on Cu)", "starting_structure": "a measured one from the Crystallography Open Database"}, "values": {"magnetic_order": "antiferromagnetic", "kind_of_order_is_decided_in_this_method": true, "net_moment_μB_per_formula_unit": 0.0, "site_moments_μB": {"Cu": [0.56, -0.56]}, "with_spin_orbit": {"sizes_of_spin_moments_μB": {"Cu": 0.56}}, "without_it_on_the_same_k_points": {"sizes_of_spin_moments_μB": {"Cu": 0.56}}, "list_of_orders": [{"order": "the ground state's order (spins opposed in all of the Cu–Cu pairs at 3.87 Å, none at 5.51 Å and none at 12.11 Å)", "energy_meV_per_magnetic_atom": -135}, {"order": "spins opposed in all of the Cu–Cu pairs at 3.87 Å, none at 5.51 Å and all at 12.11 Å", "energy_meV_per_magnetic_atom": -135}, {"order": "spins opposed in half of the Cu–Cu pairs at 3.87 Å, none at 5.51 Å and half at 12.11 Å", "energy_meV_per_magnetic_atom": -74}, {"order": "spins opposed in half of the Cu–Cu pairs at 3.87 Å, all at 5.51 Å and none at 12.11 Å", "energy_meV_per_magnetic_atom": -68}, {"order": "parallel spins (0.4 μB on Cu)", "energy_meV_per_magnetic_atom": 0}]}, "ground_state": {"method": "r²SCAN+U", "program": "dft", "energy_above_hull_meV_per_atom": 0}, "notes_on_the_results": {"notes": ["By their coarse meshes of k-points, the list's energies can be several meV off.", "Spins are opposed in all of the Cu–Cu pairs at 3.89 Å and in none at 5.47 Å. The spins form alternating (001) layers, 2.8 Å apart. The pairs that O bridges at over 140° are Cu–O–Cu at 3.89 Å (180°), all opposed.", "This is the lowest state found from ten collinear starts. The list's distances and energies, per Cu, are from rougher runs with fewer k-points, on the structure relaxed from parallel spins. With the two compared states relaxed and with the full k-points, this state lies 146 meV per Cu below parallel spins. The list leaves out further states, from −68 up.", "The electrons with a U may settle in several states, and this is the lowest that a search found in this cell."]}}